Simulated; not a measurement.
{"formula": "Y2Si2O7", "space_group": "P2_1/c", "property": "point defect", "of": {"defect": "Pr on Y's site"}, "method": {"name": "r²SCAN supercell at one k-point, searched from several starting structures in PBEsol, corrected for its size, and set against HSE06's band edges, with the 4f electrons of Pr held in the core, as many as Pr³⁺ has", "program": "VASP 6.6.1, with our DFT code for the band edges and the permittivity, and pydefect 0.10.1 for the correction", "known_error": "This sort of defect wasn't checked systematically, but donors' levels deeper than 0.1 eV were 0.4 eV from measured ones on average, and anion vacancies' 0.6 eV; any level at which the 4f shell of Pr gains or loses an electron is missing, and so is any charge that needs one; formation energies were 0.5 eV off for Schottky and Frenkel pairs, nearly all in halides, and a like calculation of neutral oxygen vacancies was 0.8 eV off."}, "notes": ["Charges from +2 to −2 were calculated, in a supercell of 88 atoms whose images lie 10.4 Å apart. There, at one mean-value k-point, away from Γ, VASP relaxed 15 defect structures with PBEsol, and then, with r²SCAN, the best at each charge that the defect held. A relaxation stops, often at its first step in the second functional, once it is predicted to gain under 4 meV more in the first or 8 meV in the second, and that gain is counted. One that runs out of steps may have up to 50 meV left. The size correction (after Kumagai and Oba) uses a static permittivity of 8.5 to 10.3 by axis.", "The 4f electrons of Pr are held in the core, so any band edge, level or trapping that they would bring is left out.", "O₂ is taken as no richer than at 1000 K and 1 bar, and all else is at 0 K.", "An electron that might trap itself beside it wasn't sought. Only the nearest neighbours are listed, so longer bonds may be left out. HSE06 often makes so wide a gap too narrow, by a few tenths of an eV or, in the widest, by over 2 eV, so levels may lie further from one edge or both than is given, and one just inside the true gap may be missed. The edges' error also passes into the formation energies of charged states, and of those with a shallow or localised carrier.", "The remaining notes are on the crystal's structure and ground state.", "The gap in r²SCAN is typically 20 to 30% too narrow, by our tests."], "caution": "Some of these results are doubtful; see the notes after them.", "structure": {"cell": {"a": 4.701, "b": 10.852, "c": 5.595, "beta": 96.09}, "sites": [["Y", "4e", 0.388, 0.1507, 0.5927], ["Si", "4e", 0.1405, 0.6118, 0.3566], ["O", "2a", 0, 0, 0], ["O", "4e", 0.1178, 0.2019, 0.2512], ["O", "4e", 0.2946, 0.5513, 0.135], ["O", "4e", 0.3771, 0.6823, 0.5399]], "relaxed_in": "r²SCAN", "starting_structure": "a calculated one from the Materials Project"}, "values": {"host_band_gap_eV": 6.73, "stable_charges": [0], "transition_levels": [], "formation_energy_with_fermi_level_at_valence_band_top_eV": {"0": 0.29}, "formation_energy_with_fermi_level_in_mid_gap_eV": 0.29, "growth_for_these_energies": {"favours_the_defect": "most", "chemical_potentials_from_elements_at_0_K_eV": {"Pr": -8.11, "Y": -8.56}, "in_equilibrium_with": ["solid Pr₂Si₂O₇ from the Materials Project"]}}, "ground_state": {"method": "r²SCAN", "program": "our DFT code", "energy_above_hull_meV_per_atom": 0, "magnetic_order": "none"}, "notes_on_the_results": {"notes": ["Aligned by the mean electrostatic potential, HSE06's valence-band top lies 0.81 eV below r²SCAN's, and its conduction-band bottom 0.30 eV above r²SCAN's, whose gap is 5.61 eV with the supercell's settings. Unless it is said below, a deep level stays put while those edges move, so its depth changes by that edge's shift.", "At a charge of 0, it has 6 O at 2.33 to 2.46 Å, where Y had 6 O at 2.25 to 2.33 Å. At a charge of +1 the defect has the localised hole. 74% of its orbital is on one O, with 16% in all on two more O nearby. The first O's bond to Si, of 1.62 Å, lengthens by 0.07 Å, its bond to Y, of 2.23 Å, lengthens by 0.19 Å, and its bond to Pr, of 2.37 Å, lengthens by 0.19 Å.", "The following capture's numbers are only for information, and aren't settled, since the energy of one of its two charges isn't. At a charge of +1 the defect can capture an electron from the conduction-band bottom, which frees 5.83 eV. The atoms then move, by 3.0 amu^½ Å in mass-weighted distance, and give 1.37 eV to phonons, so the emission peaks at 4.46 eV. Of that relaxation, 0.37 eV is the correction for the cell's size, mostly for the ions' polarisation beyond it. The motion and its forces are only those within the cell. By the forces that set off that motion, the phonons' mean energy is 67 meV, and so the Huang–Rhys factor is 20. That makes the band 0.71 eV wide at half its height in the cold, and 0.77 eV at 300 K. The two states' parabolas cross 3.6 eV up, which is the classical barrier to capture without light. Any error in HSE06's gap passes into these energies.", "A hole traps itself beside it by 0.90 eV, and in the perfect crystal by 0.80 eV, so the defect hardly binds it, and the energy and levels at a charge of +1 aren't counted.", "These numbers aren't settled, and are only for information. With the Fermi level at the valence-band top, the formation energy came out at 1.55 eV at a charge of +2 and −0.61 eV at +1. A localised carrier's energy is from an orbital of the distorted cell without it, and moves with its band edge from r²SCAN to HSE06. Counted from the valence-band top, the runs put the level (+1/0) at 0.90 eV.", "Another form of this crystal is 1 meV per atom lower, so this one may be unstable to a distortion that this supercell can't hold."]}, "run_times": {"this_property": ["Our DFT code, r²SCAN single point (22 atoms, 40 k-points): 12 s on 4 vCPUs (Intel Xeon 6975P-C).", "Our DFT code, HSE06 single point with band energies (22 atoms, 20 k-points, bands at 3 k-points): 71 s on 16 vCPUs (AMD EPYC).", "Our DFT code, r²SCAN single point with band energies (22 atoms, 72 k-points, bands at 4 k-points): 15 s on 4 vCPUs (AMD EPYC).", "Our DFT code, r²SCAN DFPT Γ-point phonons, permittivity and Born charges with their ground state (22 atoms, 40 k-points, further k-points of its own for the field's response): 2.4 min on 4 vCPUs (Intel Xeon 6975P-C).", "pydefect, finite-size charge corrections, 23 runs: 2 to 5 s each on 4 vCPUs (AMD EPYC), summing to 72 s.", "Its runs, timed or not, include those on the perfect crystal, and any on an element, but not those behind its hull of competing phases."]}}